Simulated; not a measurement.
{"formula": "SmPdAl", "space_group": "Pnma", "property": "surface energy and work function", "of": {"face": "(1 0 1)", "termination": "Sm, with Pd at 0.10 Å beneath it as cut"}, "method": {"name": "r²SCAN on a slab", "program": "our DFT code", "known_error": "In our r²SCAN tests, work functions were 0.2 eV too low on average and up to 0.7 (37 faces of 16 crystals), and five elements' mean surface energies within 21% of measurement; compounds' are untested."}, "notes": ["The surface stress is rough: in our test on one face of a metal, it went from 0.8 to 1.9 N/m with the mesh and the thickness.", "The cut breaks 12.7 Sm–Al (3.31 to 3.36 Å), 12.7 Sm–Pd (2.86 to 3.20 Å), 12.7 Sm–Sm (3.60 to 3.69 Å) and 4.2 Pd–Al (2.66 Å) bonds per nm², for the two new faces together.", "The slab is bare and stoichiometric. A learned potential (PET-OMat) chose its cut and starting positions, from which r²SCAN relaxed it. A reconstruction may have been missed, and no other thickness was tried.", "The remaining notes are on the crystal's structure and ground state.", "Sm is calculated as trivalent, with its 4f electrons held in the core, so their moment and levels are left out. Its PAW file is pslibrary's, regenerated with an added f projector that was set by agreement with VASP."], "caution": "The crystal's structure or ground state is in some doubt; see the notes after the results.", "structure": {"cell": {"a": 7.039, "b": 4.503, "c": 7.77}, "sites": [["Sm", "4c", 0.0375, 0.25, 0.1777], ["Pd", "4c", 0.2781, 0.25, 0.8818], ["Al", "4c", 0.1407, 0.25, 0.5636]], "relaxed_in": "r²SCAN", "starting_structure": "a calculated one from the Materials Project", "slab": {"atoms": 24, "thickness_A": 10.4, "surface_cell": {"a": 4.5, "b": 10.48, "gamma": 90.0}}}, "values": {"surface_energy_J_per_m2": 1.14, "work_function_eV": 2.87, "tensile_surface_stress_averaged_over_directions_N_per_m": 1.8, "outer_atoms_move_out_from_slab_middle_A": {"Sm": -0.12}}, "ground_state": {"method": "r²SCAN", "program": "our DFT code", "energy_above_hull_meV_per_atom": 0, "magnetic_order_without_4f_moments": "none"}, "notes_on_the_results": {"notes": ["The remaining notes are on the crystal's structure and ground state.", "Learned potentials relaxed some other structures of this formula and put them higher, and DFT didn't calculate them, so one may still be lower."]}, "run_times": {"this_property": ["The learned potential PET-OMat, first guess at the structure, which DFT may not use (12 atoms): 10 s on 4 vCPUs (AMD EPYC).", "The learned potential PET-OMat, screening and relaxations of candidate slabs, 3 runs (at most 112 atoms): from 39 s (1 face) to 4.2 min (13 faces) on 16 vCPUs, summing to 5.5 min.", "Our DFT code, r²SCAN relaxation in a fixed cell, 3 runs (24 atoms, cell with vacuum, 5 steps): from 26 s (40 k-points) to 41 s (48 k-points) on 16 vCPUs (AMD EPYC), summing to 1.8 min.", "Our DFT code, r²SCAN single point, 6 runs: from 16 s (12 atoms, 864 k-points) to 46 s (24 atoms, 96 k-points, cell with vacuum) on 16 vCPUs (AMD EPYC), summing to 2.7 min.", "Together these used 2.7 vCPU-hours.", "These runs were for 3 cuts of its faces together."]}}